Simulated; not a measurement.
{"formula": "SrZnSnSe4", "space_group": "Ama2", "property": "electronic permittivity and Born charges", "method": {"name": "HSE06 perturbation theory, with the ions held, on the structure from r²SCAN+rVV10", "program": "dft", "known_error": "In our tests of HSE06 on 19 crystals without moments, the electronic permittivity was typically 2% from the measured one, and at worst 35% too low."}, "notes": ["Those differ slightly, which adds to the error of any difference between the runs, and can by itself fail a check.", "The indices and the reflectance, at normal incidence, hold well below the gap and above the vibrations, and the polarisability is by Clausius and Mossotti's relation. A single permittivity is a mean over directions, and the single index and the reflectance follow from the mean electronic permittivity. The principal indices are listed lowest first, and the birefringence is their spread.", "Tensors have x along a and y in the plane of a and b, and a Born tensor is that of the atom at its site's listed position, with a row for each direction of the field. An element's sites are numbered in the structure's order.", "The structure's stability wasn't tested in HSE06.", "The values leave out spin–orbit coupling.", "The remaining notes are on the crystal's structure and ground state.", "The gap in r²SCAN+rVV10 is typically 20 to 30% too narrow, by our tests."], "values": {"electronic_permittivity": 5.91, "refractive_index": 2.43, "principal_refractive_indices": [2.296, 2.405, 2.585], "birefringence": 0.289, "reflectance_below_the_gap": 0.174, "electronic_polarisability_Å3_per_formula_unit": 29.0, "electronic_permittivity_tensor": [[5.27, 0, 0], [0, 5.78, 0], [0, 0, 6.68]], "born_charges_e": [{"site": "Sr", "mean": 2.61, "tensor": [[2.91, 0.06, 0], [0.16, 2.79, 0], [0, 0, 2.13]]}, {"site": "Zn", "mean": 2.02, "tensor": [[1.37, 0, 0], [0, 2.11, 0.2], [0, -0.73, 2.56]]}, {"site": "Sn", "mean": 3.0, "tensor": [[2.62, 0, 0], [0, 3.17, -0.46], [0, 0.06, 3.21]]}, {"site": "Se1", "mean": -2.03, "tensor": [[-1.59, 0, 0], [0, -1.89, 0], [0, -0.09, -2.61]]}, {"site": "Se2", "mean": -1.84, "tensor": [[-1.49, 0, 0], [0, -2.38, 0.12], [0, 0.21, -1.65]]}, {"site": "Se3", "mean": -1.88, "tensor": [[-1.91, 0.15, -0.02], [0.2, -1.9, -0.06], [0.02, 0.02, -1.83]]}]}, "structure": {"cell": {"a": 10.876, "b": 10.957, "c": 6.569}, "sites": [["Sr", "4a", 0, 0, 0], ["Zn", "4b", 0.25, 0.1503, 0.4306], ["Sn", "4b", 0.25, 0.2791, 0.9977], ["Se", "4b", 0.25, 0.0852, 0.7785], ["Se", "4b", 0.25, 0.4486, 0.7447], ["Se", "8c", 0.075, 0.2516, 0.2522]], "relaxed_in": "r²SCAN+rVV10", "starting_structure": "a calculated one, made by putting other elements into a structure from the Materials Project or the Crystallography Open Database and relaxing it with the learned potential PET-OMat"}, "ground_state": {"method": "r²SCAN+rVV10", "program": "dft", "energy_above_hull_meV_per_atom": 12, "magnetic_order": "none"}, "notes_on_the_results": {"notes": ["The field's first k-mesh was too coarse, so HSE06's response is from a finer one."]}, "run_times": {"this_property": ["HSE06 single point (14 atoms, 16 k-points): 31 s on 16 vCPUs (AMD EPYC).", "HSE06 DFPT permittivity and Born charges with their ground state (14 atoms, 16 k-points): 14 min on 32 vCPUs (AMD EPYC).", "r²SCAN DFPT permittivity and Born charges with their ground state (14 atoms, 16 k-points): 1.7 min on 16 vCPUs (AMD EPYC).", "r²SCAN DFPT permittivity and Born charges with their ground state (14 atoms, 48 k-points, further k-points of its own for the field's response): 88 s on 4 vCPUs (AMD EPYC 9R45).", "HSE06 DFPT permittivity and Born charges with their ground state (14 atoms, 63 k-points, further k-points of its own for the field's response): 3.5 min on 32 vCPUs (AMD EPYC).", "Together these used 9.9 vCPU-hours."]}}